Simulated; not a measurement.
{"formula": "Ba5Si2N6", "space_group": "C2/m", "property": "effective masses", "method": {"name": "r²SCAN without spin–orbit coupling or phonons, as the bare bands' conductivity masses, averaged over each edge's carriers at 300 K", "program": "The DFT code and BoltzTraP2 26.3.1", "known_error": "In our tests against HSE06 with spin–orbit coupling, r²SCAN's mean masses were 8% off for the electrons of 12 semiconductors and 13% off for the holes of nine, which were mostly too light."}, "notes": ["A carrier's mass is the harmonic mean over directions.", "The distance to the next band is the least at one k-point, among the states within 0.1 eV of the edge.", "Coordinates of k are in the reciprocal axes of the conventional cell.", "The remaining notes are on the crystal's structure and ground state.", "The gap in r²SCAN is typically 20 to 30% too narrow, by our tests."], "caution": "The crystal's structure or ground state is in some doubt; see the notes after the results.", "values": {"electron_mass_mₑ": 0.78, "electron_masses_by_direction_mₑ": {"along b": 0.35, "at 28° from [101]": 1.3, "at 9° from [10−1]": 4.9}, "electron_density_of_states_mass_mₑ": 1.4, "effective_density_of_conduction_states_at_300_K_per_cm3": 4e+19, "conduction_bottom_at": "zone-boundary point k = (0, 1, 0)", "distance_to_the_next_conduction_band_eV": 0.1, "hole_mass_mₑ": 1.6, "hole_masses_by_direction_mₑ": {"at 13° from [10−1]": 0.85, "along b": 2.5, "at 24° from [101]": 3.2}, "hole_density_of_states_mass_mₑ": 1.7, "effective_density_of_valence_states_at_300_K_per_cm3": 5.5e+19, "valence_top_at": "Γ", "distance_to_the_next_valence_band_eV": 0.13}, "structure": {"cell": {"a": 6.995, "b": 10.653, "c": 13.645, "beta": 103.31}, "sites": [["Ba", "4g", 0, 0.1904, 0], ["Ba", "4h", 0, 0.2266, 0.5], ["Ba", "4i", 0.0994, 0, 0.6977], ["Ba", "8j", 0.0628, 0.3282, 0.7665], ["Si", "4i", 0.3443, 0, 0.4293], ["Si", "4i", 0.3541, 0, 0.9276], ["N", "4i", 0.379, 0, 0.0618], ["N", "4i", 0.3931, 0, 0.5666], ["N", "8j", 0.2238, 0.135, 0.3717], ["N", "8j", 0.2461, 0.1365, 0.8676]], "relaxed_in": "r²SCAN", "starting_structure": "a guess, made by putting other elements into another crystal's structure, and relaxing or resizing it with learned potentials"}, "ground_state": {"method": "r²SCAN", "program": "dft", "energy_above_hull_meV_per_atom": 34, "magnetic_order": "none"}, "notes_on_the_results": {"notes": ["The remaining notes are on the crystal's structure and ground state.", "Another structure of this formula, a measured one (COD 1005021) in space group P2_12_12_1, lies 33 meV per atom below the crystal."]}, "run_times": {"this_property": ["r²SCAN single point with band energies, 6 runs (26 atoms, 24 k-points): from 15 s (bands at 44 k-points) to 51 s (bands at 285 k-points) on 16 vCPUs (AMD EPYC), summing to 3.2 min.", "BoltzTraP2, band interpolation and Boltzmann transport (26 atoms, 5 bands, 639 irreducible k-points): 22 s on 4 vCPUs (AMD EPYC).", "Together these used 53 vCPU-minutes."]}}